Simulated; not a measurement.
{"formula": "YAgSe2", "space_group": "P2_12_12_1", "property": "point defect", "of": {"defect": "F on Se's site", "site": ["Se", "4a", 0.2349, 0.991, 0.5258]}, "method": {"name": "HSE06 supercell at one k-point, with the atoms held where r²SCAN left them after a search in PBEsol, and corrected for its size", "program": "VASP 6.6.1, with our DFT code for the band gap and the permittivities, and pydefect 0.10.1 for the correction"}, "notes": ["Only the nearest neighbours are listed, so longer bonds may be left out.", "The remaining notes are on the crystal's structure and ground state.", "A real form can lie above another if it is made at high pressure or temperature. DFT can also misrank two forms, as r²SCAN puts rutile above anatase, and hcp Co above bcc.", "r²SCAN puts Cu's and Ag's filled d levels too high, so such a compound's gap is typically 0.6 to 1.1 eV too narrow, and can close."], "structure": {"cell": {"a": 4.243, "b": 6.821, "c": 13.787}, "sites": [["Ag", "4a", 0.005, 0.2051, 0.3743], ["Y", "4a", 0.2302, 0.7055, 0.3725], ["Se", "4a", 0.2305, 0.5905, 0.7262], ["Se", "4a", 0.2349, 0.991, 0.5258]], "relaxed_in": "r²SCAN", "starting_structure": "a calculated one from the Materials Project"}, "values": {"host_band_gap_eV": 2.06, "stable_charges": [1, -1], "transition_levels": [{"charges": "+1/-1", "above_valence_band_eV": 1.43, "below_conduction_band_eV": 0.63}]}, "ground_state": {"method": "r²SCAN", "program": "our DFT code", "energy_above_hull_meV_per_atom": 10, "magnetic_order": "none"}, "notes_on_the_results": {"notes": ["Charges from +1 to −3 were calculated, in a supercell of 64 atoms whose images lie 10.9 Å apart. There, at one mean-value k-point, away from Γ, VASP relaxed 21 defect structures with PBEsol, and then, with r²SCAN, the best at each charge that the defect held. A relaxation stops, often at its first step in the second functional, once it is predicted to gain under 4 meV more in the first or 8 meV in the second, and that gain is counted. One that runs out of steps may have up to 50 meV left. The size correction (after Kumagai and Oba) uses a static permittivity of 14.6 to 17.3 by axis. Of two sites it is on the one that is lowest at a charge of +1, by 0.03 eV in PBEsol. Its other charges were started only there, and on another site its levels may differ.", "VASP then ran HSE06 on five of the defect's structures and on the perfect cell, with the atoms held. Those are the states that were stable in r²SCAN or might become so, and the hybrid hasn't tested any other charge. The valence-band top is the perfect cell's highest level, moved by r²SCAN's step from its k-point to the true top, and the gap of 2.1 eV is HSE06's by our DFT code.", "As the Fermi level rises through the gap, the defect's charge goes from +1 to −1. (+1/−1) lies 1.43 eV above the valence-band top and 0.63 eV below the conduction-band bottom. It takes more than one electron at once (negative U), and there the charge 0 lies 0.41 eV higher.", "Counting from the valence-band top, the study from r²SCAN's energies, in the same gap, has (+1/−1) at 1.20 eV.", "At a charge of +1, it has 3 Y at 2.38 to 2.46 Å, where Se had 2 Ag at 2.73 Å and 3 Y at 2.86 to 2.89 Å (of which 2 Ag are now 4.30 to 4.35 Å away), and lies 1.0 Å off the site, and 2 Ag atoms have moved 1.0 to 1.1 Å away from the defect's site. At a charge of −1, it has 3 Y at 2.30 to 2.39 Å, where Se had 2 Ag at 2.73 Å and 3 Y at 2.86 to 2.89 Å (of which 2 Ag are now 3.29 to 3.35 Å away), and lies 1.4 Å off the site, and one Ag atom has moved 1.8 Å towards the defect's site.", "The remaining notes are on the crystal's structure and ground state.", "The crystal lies 10 meV per atom above another structure of this formula, one built by analogy with a form of YAgTe₂, in space group P-42_1m."], "on_the_method": {"known_error": "Twenty donors' levels were 0.13 eV from measured ones on average, but the eight deeper than 0.1 eV were 0.3 off and the worst 1.2."}}, "run_times": {"this_property": ["Our DFT code, r²SCAN single point (16 atoms, 24 k-points): 18 s on 4 vCPUs (AMD EPYC).", "Our DFT code, HSE06 single point with band energies (16 atoms, 24 k-points, bands at 2 k-points): 3.4 min on 16 vCPUs (AMD EPYC).", "Our DFT code, r²SCAN single point with band energies (16 atoms, 64 k-points, bands at 4 k-points): 32 s on 4 vCPUs (AMD EPYC).", "Our DFT code, r²SCAN DFPT Γ-point phonons, permittivity and Born charges with their ground state (16 atoms, 48 k-points, further k-points of its own for the field's response): 3.0 min on 16 vCPUs (AMD EPYC).", "pydefect, finite-size charge corrections, 26 runs: 2 to 3 s each on 4 vCPUs (AMD EPYC), summing to 67 s.", "Its runs, timed or not, include those on the perfect crystal, and the semilocal search for the defect's structures."]}}